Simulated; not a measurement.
{"formula": "InPS4", "space_group": "I-4", "property": "pair of antisites", "of": {"defect": "P and S on each other's sites", "charge": 0}, "method": {"name": "r²SCAN supercell, relaxed in a fixed cell", "program": "dft", "known_error": "It wasn't checked against measurement; in our tests larger cells changed it by up to 0.52 eV, and may change it by more where the two atoms aren't neighbours or leave their sites."}, "notes": ["Two nearby atoms of unlike elements, from among P and S, were exchanged in a supercell of 60 atoms that repeats every 10.7 Å, and all atoms were relaxed in the fixed cell.", "Only the neutral defect was calculated, though in a crystal with a gap a charged one may cost less.", "The remaining notes are on the crystal's structure and ground state.", "The gap in r²SCAN is typically 20 to 30% too narrow, by our tests."], "caution": "Some of these results are doubtful; see the notes after them.", "values": {"energy_to_exchange_two_nearby_atoms_eV": 4.2}, "structure": {"cell": {"a": 5.757, "c": 9.043}, "sites": [["In", "2a", 0, 0, 0], ["P", "2c", 0, 0.5, 0.25], ["S", "8g", 0.1953, 0.2688, 0.3693]], "relaxed_in": "r²SCAN", "starting_structure": "a measured one from the Crystallography Open Database"}, "ground_state": {"method": "r²SCAN", "program": "dft", "energy_above_hull_meV_per_atom": 0, "magnetic_order": "none"}, "notes_on_the_results": {"notes": ["The pair is P–S (2.05 Å), whose exchange takes 4.20 eV.", "The mean distance to the atoms that were nearest to each site goes from 2.05 to 2.07 Å with S on P's site (1 P and 3 S) and from 2.05 to 2.02 Å with P on S's site (1 S).", "The crystal's gap in r²SCAN is 2.87 eV, and the swap leaves 2.0 electrons in it, about 0.3 eV above the valence band, and 2.0 empty states in it, about 2.2 eV above the valence band.", "A learned potential (PET-OMat) gave DFT its first guess, and found no other low minimum by pushing the atoms around this pair, leaving aside any in which it goes back. The relaxation kept any symmetry that the pair has, which may be all that stops its atoms from going back.", "The remaining notes are on the crystal's structure and ground state.", "Learned potentials relaxed some other structures of this formula and put them higher, and DFT didn't calculate them, so one may still be lower."]}, "run_times": {"this_property": ["The learned potential PET-OMat, relaxations of a supercell with an antisite pair (60 atoms, 1 defect position): 26 s on 16 vCPUs (Intel Xeon).", "r²SCAN relaxation in a fixed cell, 2 runs (60 atoms, 4 k-points): 17 s (5 steps) and 22 s (7 steps) on 16 vCPUs (AMD EPYC).", "r²SCAN single point, 3 runs (60 atoms): from 19 s (4 k-points, spin-polarised) to 20 s (12 k-points) on 16 vCPUs (AMD EPYC), summing to 59 s.", "r²SCAN single point, 2 runs (6 atoms): 6 s (40 k-points) and 10 s (120 k-points) on 4 vCPUs (AMD EPYC).", "Together these used 34 vCPU-minutes.", "Its runs, timed or not, include those on the perfect crystal."]}}